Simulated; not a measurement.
{"formula": "Na3InPu3Se8", "space_group": "R-3m", "property": "magnetic ground state among collinear orders", "method": {"name": "r²SCAN+rVV10", "program": "dft", "known_error": "On compounds of Ce, Yb and the actinides in our tests, it told rightly whether a magnet has a net moment or is an antiferromagnet in 29 of 41, and gave moments to 30 of 43 that have no magnetic order."}, "notes": ["The moments are spins alone, and a site's is that within a sphere whose radius is about 0.4 of its atom's shortest bond.", "A label such as Se1 counts that element's sites, in the structure's order.", "The values with spin–orbit coupling rest on a further run, with no atom moved and the spins started along c. All the others leave it out. A small change in an actinide's spin doesn't show that the coupling matters little.", "The polarisation is averaged over about 0.1 eV.", "A partly filled 5f shell has several states in r²SCAN, and a calculation can end in one that is up to 0.1 eV per atom above the lowest, with another gap and another ranking of the magnetic orders.", "The moments on plutonium are the spins alone, without the orbital moment, which opposes the spin and is usually as large or larger. The real moments on plutonium, and their order, may be quite different, or they may vanish. With five 5f electrons plutonium's real moment is about 1 μB at most, and with six it is zero, so a larger spin here doesn't mean a larger real moment.", "r²SCAN+rVV10 can give a metal moments that are too large, or that the real one lacks, and can choose the wrong order."], "caution": "Some of these results are doubtful; see the notes after them.", "values": {"magnetic_order": "ferromagnetic", "kind_of_order_is_decided_in_this_method": false, "net_moment_μB_per_formula_unit": 14.0, "magnetisation_T": 0.4, "site_moments_μB": {"Pu": 4.61, "Se1": -0.09, "Se2": -0.07}, "spin_polarisation_at_fermi_level_percent": 100, "whole_band_gap_of_the_insulating_spin_eV": 1.55, "with_spin_orbit": {"sizes_of_spin_moments_μB": {"Pu": 4.42}, "net_spin_moment_μB_per_formula_unit": 13.58}, "without_it_on_the_same_k_points": {"sizes_of_spin_moments_μB": {"Pu": 4.61}, "net_spin_moment_μB_per_formula_unit": 14.0}, "list_of_orders": [{"order": "parallel spins", "energy_meV_per_magnetic_atom": 0}, {"order": "spins opposed in none of the Pu–Pu pairs at 4.14 Å and all at 7.25 Å", "energy_meV_per_magnetic_atom": 0.1}, {"order": "spins opposed in 1/3 of the Pu–Pu pairs at 4.14 Å and 1/6 at 7.25 Å", "energy_meV_per_magnetic_atom": 38}, {"order": "spins opposed in 1/3 of the Pu–Pu pairs at 4.14 Å and 1/3 at 7.25 Å", "energy_meV_per_magnetic_atom": 38}]}, "structure": {"cell": {"a": 8.28, "c": 20.521}, "sites": [["Na", "9d", 0.5, 0, 0.5], ["In", "3a", 0, 0, 0], ["Pu", "9e", 0.5, 0, 0], ["Se", "6c", 0, 0, 0.2541], ["Se", "18h", 0.1619, 0.8381, 0.0759]], "relaxed_in": "r²SCAN+rVV10", "starting_structure": "a calculated one from the Alexandria database"}, "ground_state": {"method": "r²SCAN+rVV10", "program": "dft", "energy_above_hull_meV_per_atom": 38}, "notes_on_the_results": {"notes": ["By their coarse meshes of k-points, the list's energies can be several meV off.", "The magnetic order is undecided, since the lowest states are too close to rank with confidence. One of them has opposed spins and no net moment, and the values are for another.", "This is the lowest state found from seven collinear starts. The list's distances and energies, per Pu, are from rougher runs with fewer k-points, on the structure relaxed from parallel spins. With the full k-points, and relaxed only where that promised a gain, the best other state lies 0.1 meV per Pu higher. The list leaves out further states, from +43 up.", "The ground state's Fermi level lies less than 0.1 eV below a gap of about 0.4 eV, with 1 hole between them for every 15 atoms. It is a half-metal, with its gap in the minority spin. r²SCAN puts the filled 5f levels of plutonium too high and the empty ones too low, which can close a gap, and then makes its magnetic order and spin polarisation unreliable.", "Spin–orbit coupling takes the ground state's density of states at the Fermi level from 0.57 to 0.76 per eV per atom. So large a change may come from a sharp peak, and is then unreliable."]}}